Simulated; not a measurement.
{"formula": "Ru2TiGe", "space_group": "Fm-3m", "property": "vacancy", "of": {"defect": "Ru vacancy", "charge": 0}, "method": {"name": "r²SCAN supercell, relaxed in a fixed cell", "program": "dft", "known_error": "In 25 pure metals the vacancy's energy was 0.3 eV from the measured one on average and up to 1.1 eV off, and five vacancies other than O's in compounds with a gap were 0.2 to 1.1 eV too low; no alloy or metallic compound was checked, and of magnetic compounds only two oxides, whose O vacancies were 0.3 and 0.9 eV too high."}, "notes": ["Only the neutral defect was calculated, though in a crystal with a gap a charged one may cost less.", "The remaining notes are on the crystal's structure and ground state.", "In an intermetallic compound, boride, carbide or silicide of a transition metal, the gap in r²SCAN can be too wide as well as too narrow."], "structure": {"cell": {"a": 6.039}, "sites": [["Ru", "8c", 0.25, 0.25, 0.25], ["Ti", "4a", 0, 0, 0], ["Ge", "4b", 0.5, 0.5, 0.5]], "relaxed_in": "r²SCAN", "starting_structure": "a calculated one from the Materials Cloud three-dimensional crystals database, as copied in the data set Massive Atomic Diversity"}, "values": {"formation_energy_with_its_atom_put_in_its_element_eV": null, "element_as": null, "change_of_net_moment_muB": null}, "ground_state": {"method": "r²SCAN", "program": "dft", "energy_above_hull_meV_per_atom": 0, "magnetic_order": "none"}, "notes_on_the_results": {"notes": ["Its energy isn't settled. The electrons or holes that it frees crowd the bands of so small a supercell, which can make its energy far too high. In a supercell of 64 atoms that repeats every 10.5 Å, the calculation gave 0.55 eV for the vacancy, against hcp Ru (space group P6_3/mmc). That is after 1.11 eV was taken off, by an estimate, for electrons or holes that crowd the bands. A lone vacancy's energy in this crystal may be very different, so nothing here counts as a value. A learned potential (PET-OMat) gave DFT its first guess."]}, "run_times": {"this_property": ["The learned potential PET-OMat, relaxations of a supercell with a vacancy (63 atoms, 1 defect position): 20 s on 16 vCPUs (Intel Xeon).", "r²SCAN relaxation in a fixed cell, 2 runs (3×3×3 k-mesh): 44 s (64 atoms, 4 steps) and 52 s (63 atoms, 5 steps) on 16 vCPUs (Intel Xeon).", "r²SCAN single point, 4 runs (63 atoms): from 56 s (3×3×3 k-mesh) to 2.3 min (6×6×6 k-mesh) on 16 vCPUs (Intel Xeon), summing to 6.5 min.", "r²SCAN single point, 2 runs (4 atoms): 5 s (432 k-points) and 9 s (3,456 k-points) on 4 vCPUs (Intel Xeon).", "Together these used 2.3 vCPU-hours.", "Its runs, timed or not, include those on the perfect crystal, but not any shared ones behind its element's energy."]}}